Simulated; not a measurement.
{"formula": "NbVGaC", "space_group": "P6_3mc", "property": "relaxed structure and formation energy", "method": {"name": "r²SCAN", "program": "dft", "known_error": "On alloys and other crystals with few anions or none in our tests, it missed measured formation enthalpies by 0.05 eV per atom and volumes by 1.5% on average. Its competing phases and elements may have used any of our builds. Put on one zero, their energies agreed within 0.13 meV per atom in nine of ten, but about one magnetic run in fifty ended in another state."}, "notes": ["A learned potential took the relaxation's first steps, and DFT finished it. No distortion of lower symmetry was looked for, except any that an order of spins or orbitals brings, so the crystal may be unstable against one.", "The hull is built from a list of measured and predicted phases of these elements, in the same method. Most of those were relaxed by a learned potential and then loosely by DFT, which in a few left the potential's cell as it was.", "In our tests the cohesive energies of 22 transition metals missed by 0.4 eV per atom on average, and a compound carries its elements' errors in proportion.", "The states at the Fermi level are averaged over about 0.1 eV.", "The formation energy is relative to bcc Nb, bcc V, α-Ga and graphite.", "Our list of phases has no other structure of this formula, so none was compared.", "This is the lowest state found from seven collinear starts."], "structure": {"cell": {"a": 3.036, "c": 13.187}, "sites": [["Nb", "2b", "1/3", "2/3", 0], ["V", "2b", "1/3", "2/3", 0.3244], ["Ga", "2b", "1/3", "2/3", 0.6685], ["C", "2a", 0, 0, 0.4016]], "relaxed_in": "r²SCAN", "before_relaxation": {"source": "a calculated one from the Open Quantum Materials Database", "space_group": "P6_3mc", "cell": {"a": 3.055, "c": 13.228}, "sites": [["Nb", "2b", "1/3", "2/3", 0], ["V", "2b", "1/3", "2/3", 0.3254], ["Ga", "2b", "1/3", "2/3", 0.6691], ["C", "2a", 0, 0, 0.4024]]}}, "values": {"formation_energy_eV_per_atom": -0.565, "energy_above_hull_meV_per_atom": 30, "cohesive_energy_eV_per_atom": 5.95, "band_gap_eV": 0.0, "states_at_fermi_level_per_eV_per_atom": 0.55, "unenhanced_sommerfeld_coefficient_mJ_per_K2_per_mol_of_atoms": 1.3, "density_g_per_cm3": 7.12, "volume_Å3_per_atom": 13.16, "magnetic_order": "none", "dimensions_of_bonding": 3, "is_polar": true, "nearest_neighbours_Å": {"V–C": 2.03, "Nb–C": 2.18, "V–Ga": 2.7}, "neighbours": {"Nb": "3 C at 2.18 Å, 3 Ga at 2.83 Å, 3 V at 2.90 Å and 6 Nb at 3.04 Å", "V": "3 C at 2.03 Å, 3 Ga at 2.70 Å, 3 Nb at 2.90 Å and 6 V at 3.04 Å", "Ga": "3 V at 2.70 Å, 3 Nb at 2.83 Å and 6 Ga at 3.04 Å [anticuboctahedron]", "C": "3 V at 2.03 Å and 3 Nb at 2.18 Å [CV₃Nb₃ octahedron, angles 87 to 97°]"}, "lowest_mixture_of_other_formulas": [{"formula": "Nb2GaC", "space_group": "P6_3/mmc", "share_of_atoms": 0.5, "formation_energy_eV_per_atom": -0.604, "structure_is_from": "the Materials Project"}, {"formula": "V2GaC", "space_group": "P6_3/mmc", "share_of_atoms": 0.5, "formation_energy_eV_per_atom": -0.586, "structure_is_from": "the Materials Project"}], "energy_above_that_mixture_meV_per_atom": 30}, "notes_on_the_results": {"notes": ["Through its 3 C, Nb shares edges with 3 V, and corners with 6 Nb (Nb–C–Nb 88°) and 3 V. Through its 3 C, V shares edges with 3 Nb, and corners with 3 Nb and 6 V (V–C–V 97°). That count leaves out Ga."]}, "run_times": {"relaxation_and_ground_state": ["The learned potential PET-OMat, first guess at the structure, which DFT may not use (8 atoms): 9 s on 4 vCPUs (AMD EPYC).", "r²SCAN single point, 7 runs (8 atoms): from 14 s (432 k-points, light settings) to 36 s (432 k-points, spin-polarised, light settings) on 4 vCPUs (Intel Xeon), summing to 2.4 min.", "r²SCAN single point, 3 runs (spin-polarised, light settings): from 14 s (16 atoms, 216 k-points) to 4.6 min (32 atoms, 108 k-points) on 16 vCPUs, summing to 5.7 min.", "r²SCAN relaxation (8 atoms, 432 k-points, 5 steps): 17 s on 4 vCPUs (Intel Xeon).", "r²SCAN relaxation (8 atoms, 1,024 k-points, 4 steps): 10 s on 16 vCPUs (AMD EPYC).", "r²SCAN single point with band energies (8 atoms, 507 k-points, bands at 174 k-points): 32 s on 4 vCPUs (Intel Xeon).", "Together these used 1.8 vCPU-hours."]}}